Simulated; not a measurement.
{"formula": "Ni5O6", "space_group": "C2/m", "property": "magnetic ordering temperature, exchange couplings and magnons", "method": {"name": "r²SCAN linear response, with a classical Monte Carlo", "program": "The DFT code and UppASD 6.0.2"}, "notes": ["These values belong to the calculated collinear order, which may well not be the real one, and another order would have others.", "The spins are turned slightly, with all the electrons free to relax, and the energy is mapped on E = −Σ J e·e over pairs of unit vectors, so a positive J favours parallel spins.", "The response leaves out the U with which the crystal was relaxed.", "The model leaves out anisotropy, which can hold a collinear order against a small gain.", "The Curie–Weiss temperature is much rougher than an ordering temperature, and can have the wrong sign where couplings compete.", "A coupling's neighbours are the number of such pairs that an atom of its first site has, on average.", "An element's sites are numbered as they come in the structure.", "The remaining notes are on the crystal's structure and ground state.", "In our tests on oxides of divalent Mn or Ni, the gap in r²SCAN with a U was mostly too narrow, by up to 1.8 eV.", "r²SCAN+U can choose the wrong magnetic order, or give one to a crystal that really has none."], "caution": "Some of these results are doubtful; see the notes after them.", "values": {"curie_temperature_K": null, "mean_field_temperature_K": null, "curie_weiss_temperature_K": -256, "model_keeps_the_order": false, "magnon_bandwidth_meV": null, "mean_spins_with_what_they_induce_μB": {"Ni1": 1.92, "Ni2": 1.02, "Ni3": 1.79}, "chief_couplings": [{"pair": "Ni2–Ni2", "distance_Å": 2.78, "neighbours": 1, "spins": "opposed", "J_meV": 1.2}, {"pair": "Ni2–Ni3", "distance_Å": 2.9, "neighbours": 1, "spins": "opposed", "J_meV": 1.3}, {"pair": "Ni2–Ni3", "distance_Å": 2.9, "neighbours": 1, "spins": "opposed", "J_meV": -0.1}, {"pair": "Ni2–Ni3", "distance_Å": 4.07, "neighbours": 1, "spins": "parallel", "J_meV": 14.9}, {"pair": "Ni2–Ni3", "distance_Å": 4.07, "neighbours": 1, "spins": "parallel", "J_meV": 8.3}, {"pair": "Ni2–Ni3", "distance_Å": 4.22, "neighbours": 2, "spins": "opposed", "J_meV": -31.8}, {"pair": "Ni1–Ni2", "distance_Å": 2.92, "neighbours": 4, "spins": "half opposed", "J_meV": 0.8}, {"pair": "Ni1–Ni2", "distance_Å": 2.94, "neighbours": 1, "spins": "opposed", "J_meV": 1.4}, {"pair": "Ni1–Ni2", "distance_Å": 2.94, "neighbours": 1, "spins": "parallel", "J_meV": 0.9}, {"pair": "Ni1–Ni2", "distance_Å": 5.72, "neighbours": 2, "spins": "half opposed", "J_meV": 2.2}, {"pair": "Ni3–Ni3", "distance_Å": 2.92, "neighbours": 2, "spins": "opposed", "J_meV": 1.7}, {"pair": "Ni3–Ni3", "distance_Å": 2.92, "neighbours": 1, "spins": "opposed", "J_meV": -0.2}, {"pair": "Ni1–Ni3", "distance_Å": 2.94, "neighbours": 4, "spins": "half opposed", "J_meV": 1.4}, {"pair": "Ni1–Ni3", "distance_Å": 4.07, "neighbours": 4, "spins": "half opposed", "J_meV": -24.3}]}, "structure": {"cell": {"a": 5.126, "b": 8.653, "c": 5.108, "beta": 111.01}, "sites": [["Ni", "2a", 0, 0, 0], ["Ni", "4g", 0, 0.3393, 0], ["Ni", "4h", 0, 0.1694, 0.5], ["O", "4i", 0.2571, 0, 0.7788], ["O", "8j", 0.2215, 0.1848, 0.2335]], "relaxed_in": "r²SCAN+U (U = 2.4 eV on Ni)", "starting_structure": "a calculated one from the Materials Project"}, "ground_state": {"method": "r²SCAN+U", "program": "dft", "energy_above_hull_meV_per_atom": 55, "magnetic_order": "ferrimagnetic", "kind_of_order_is_decided_in_this_method": false}, "notes_on_the_results": {"notes": ["In this calculation it is an insulator, with a gap of 0.25 eV. That is judged on a k-mesh, between whose points so narrow a gap may close. The moment on O2 (0.13 μB) counts as induced, and not as a spin. Induced moments are by Hirshfeld's partitioning.", "All of one atom's couplings add up to: Ni1 +1.28, Ni2 +85.6, Ni3 +80.2 meV. In such a sum each counts as positive where it favours this order. The model fades them out between 7 and 14 Å, and each sum is of the faded ones, though the chief couplings are given whole. Pairs that the crystal's symmetry relates have different couplings in this order, which no Heisenberg model on a rigid lattice would give. The couplings are therefore averaged, and then add up to: Ni1 −3.16, Ni2 +85.7, Ni3 +77.8 meV. In the model, parallel spins lie 62 meV per spin above this order, with the structure held.", "Cooled in UppASD, the model ends in a spiral or canted state, 21 meV per spin below this order. That gain is 39.8% of the cooled state's energy. In that state the Ni1–Ni3 pairs at 4.07 Å that are parallel in this order have a mean cosine of −1.00, and the Ni1–Ni2 pairs at 8.14 Å that are parallel in this order have a mean cosine of −1.00. That is for the averaged couplings. With those that were calculated, a small turn lowers this order's energy markedly, so a canted state or another order may lie lower.", "In a classical Monte Carlo (UppASD) the cooled state orders at 276 K, against 423 K in mean field. Since that state isn't the collinear order that was calculated, neither of its temperatures is given as a value. Couplings from small turns may not hold so far from the calculated order, so they suggest only that turning some spins would lower it. In a ferrimagnet the Curie–Weiss temperature describes only the susceptibility far above the transition, and says little about the transition itself.", "The response is on a k-mesh of 294 points, with a smearing of 0.05 eV.", "With the same couplings, quantum spins that all had one S would have mean-field and Curie–Weiss temperatures (S + 1)/S times as large as these classical ones. But the model's moments differ in size, and if the real spins do too, no such factor holds.", "For Cr, Mn, Fe and Ni, r²SCAN's couplings are usually too strong (judging by Alaei et al., arXiv:2504.15764). Classical spins order too low, which partly hides that in the temperature.", "The remaining notes are on the crystal's structure and ground state.", "The magnetic order is undecided, since most of the net moment is that of Ni spins, alone or in chains or layers, on which the other spins' couplings largely cancel, and no order was obtained that differs only in that these alternate."]}, "run_times": {"this_property": ["r²SCAN single point (11 atoms, 160 k-points, spin-polarised, light settings): 36 s on 4 vCPUs (AMD EPYC).", "r²SCAN single point with exchange couplings (11 atoms, 294 k-points, spin-polarised): 4.4 min on 16 vCPUs (Intel Xeon).", "UppASD, classical Heisenberg Monte Carlo temperature scan with the model's ground state (5 spins and 1,364 couplings per cell, supercells of some thousands of spins): 4.7 min on 2 vCPUs (AMD EPYC).", "Together these used 82 vCPU-minutes."]}}